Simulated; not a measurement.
{"formula": "PbLuCuSe3", "space_group": "Cmcm", "property": "band gap under pressure", "method": {"name": "r²SCAN, from cells of slightly less and more volume with the shape and atoms relaxed, at 0 K", "program": "dft", "known_error": "In our tests of r²SCAN on nine mostly stiff crystals without moments, the gap's dE/d ln V was on average 1.0 eV from the measured one and its dE/dP 7 meV per GPa, though a soft crystal's error per GPa can be many times that."}, "notes": ["The slopes leave out spin–orbit coupling, which can change them.", "The remaining notes are on the crystal's structure and ground state.", "r²SCAN puts Cu's and Ag's filled d levels too high, so such a compound's gap is typically 0.6 to 1.1 eV too narrow, and can close.", "With spin–orbit coupling a gap in r²SCAN is usually too narrow, so it needn't be nearer the real one than the gap without."], "caution": "Some of these results are doubtful; see the notes after them.", "values": {"gap_slope_with_pressure_meV_per_GPa": 15.0, "gap_slope_with_log_volume_eV": -0.84, "least_direct_gap_slope_with_log_volume_eV": -1.14, "hydrostatic_bulk_modulus_GPa": 56.0}, "structure": {"cell": {"a": 4.012, "b": 13.524, "c": 10.418}, "sites": [["Pb", "4c", 0, 0.2432, 0.25], ["Lu", "4a", 0, 0, 0], ["Cu", "4c", 0, 0.5311, 0.25], ["Se", "4c", 0, 0.922, 0.25], ["Se", "8f", 0, 0.362, 0.5622]], "relaxed_in": "r²SCAN", "starting_structure": "a calculated one from the Materials Project"}, "ground_state": {"method": "r²SCAN", "program": "dft", "energy_above_hull_meV_per_atom": 0, "band_gap_eV": 1.3, "band_gap_with_spin_orbit_eV": 0.95, "magnetic_order": "none"}, "notes_on_the_results": {"notes": ["With 2% less and more volume (steps of 0.02 in ln V), and the shape and atoms relaxed, the pressure changes by +1.18 and −1.06 GPa, which is a bulk modulus of 56.0 GPa. Each 1% of volume changes a by 0.26%, b by 0.39% and c by 0.35%.", "The r²SCAN gap changes by +15 meV when squeezed and by −19 meV when stretched, so dE/d ln V is −0.84 eV and dE/dP is 15.0 meV per GPa.", "The least direct gap changes by +20 meV when squeezed and by −26 meV when stretched, so its dE/d ln V is −1.14 eV and its dE/dP is 20.3 meV per GPa.", "In this method a strain lowers the structure's energy, so it is mechanically unstable, and these results are for it with its symmetry kept.", "A slope of under 1 eV in the volume is within the method's error, so even its sign is unsure."]}, "run_times": {"this_property": ["r²SCAN relaxation in a fixed cell, 6 runs (12 atoms, 144 k-points): from 12 s (2 steps) to 20 s (5 steps) on 16 vCPUs (AMD EPYC), summing to 93 s.", "r²SCAN single point with band energies, 3 runs (12 atoms, 48 k-points): from 21 s (bands at 32 k-points) to 24 s (bands at 33 k-points) on 4 vCPUs (AMD EPYC), summing to 67 s.", "Together these used 29 vCPU-minutes."]}}